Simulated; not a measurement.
{"formula": "YAlGeO5", "space_group": "Pbam", "property": "Raman spectrum", "method": {"name": "harmonic modes at Γ, from force constants, Born charges and Raman tensors by perturbation theory in r²SCAN, with Placzek's formula for a powder's areas at 532 nm and 300 K, off resonance", "program": "The DFT code, with our own scripts for the modes, their symmetries and their areas", "known_error": "In our tests on 40 insulators, half of 110 measured Raman lines were met within 1.4%, and nine in ten within 7%; the line of largest area was the one that is measured strongest in 8 of 10 crystals (whose spectra we took from memory), and no efficiency was set against a measured one."}, "notes": ["Strongest means of largest area. Widths aren't calculated, and a narrow line may stand taller.", "Only a few kinds of bond are examined in naming a mode's motion, so it may also stretch others.", "The remaining notes are on the crystal's structure and ground state.", "The gap in r²SCAN is typically 20 to 30% too narrow, by our tests."], "values": {"lines_allowed_by_symmetry": 48, "strongest_line_cm-1": 732, "strongest_line_percent_of_area": 25, "strongest_line_efficiency_1e-9_per_cm_per_sr": 54, "total_efficiency_1e-9_per_cm_per_sr": 220, "lines": [{"frequency_cm-1": 128, "symmetry": "B2g", "area_percent_of_strongest": "<1", "kinetic_energy_and_motion": "Y 63%, Ge 22%"}, {"frequency_cm-1": 153, "symmetry": "B3g", "area_percent_of_strongest": "<1", "kinetic_energy_and_motion": "Y 92%"}, {"frequency_cm-1": 153, "symmetry": "Ag", "area_percent_of_strongest": 16, "kinetic_energy_and_motion": "Y 87%"}, {"frequency_cm-1": 189, "symmetry": "Ag", "area_percent_of_strongest": 8, "kinetic_energy_and_motion": "Y 85%"}, {"frequency_cm-1": 194, "symmetry": "B3g", "area_percent_of_strongest": 6, "kinetic_energy_and_motion": "O 68%, Ge 23%"}, {"frequency_cm-1": 198, "symmetry": "B1g", "area_percent_of_strongest": "<1", "kinetic_energy_and_motion": "Y 78%"}, {"frequency_cm-1": 211, "symmetry": "B3g", "area_percent_of_strongest": 3, "kinetic_energy_and_motion": "Ge 51%, O 47%"}, {"frequency_cm-1": 214, "symmetry": "B1g", "area_percent_of_strongest": "<1", "kinetic_energy_and_motion": "O 65%, Ge 30%"}, {"frequency_cm-1": 216, "symmetry": "B2g", "area_percent_of_strongest": "<1", "kinetic_energy_and_motion": "Ge 36%, O 29%, Y 26%"}, {"frequency_cm-1": 238, "symmetry": "B2g", "area_percent_of_strongest": 8, "kinetic_energy_and_motion": "O 71%, Ge 18%"}, {"frequency_cm-1": 242, "symmetry": "B1g", "area_percent_of_strongest": "<1", "kinetic_energy_and_motion": "Y 92%"}, {"frequency_cm-1": 252, "symmetry": "Ag", "area_percent_of_strongest": 4, "kinetic_energy_and_motion": "Ge 50%, O 37%"}, {"frequency_cm-1": 261, "symmetry": "Ag", "area_percent_of_strongest": 19, "kinetic_energy_and_motion": "Ge 47%, O 47%"}, {"frequency_cm-1": 306, "symmetry": "B1g", "area_percent_of_strongest": 1, "kinetic_energy_and_motion": "Ge 46%, O 42%"}, {"frequency_cm-1": 310, "symmetry": "B3g", "area_percent_of_strongest": 11, "kinetic_energy_and_motion": "O 75%"}, {"frequency_cm-1": 319, "symmetry": "B1g", "area_percent_of_strongest": "<1", "kinetic_energy_and_motion": "Ge 78%, O 16%"}, {"frequency_cm-1": 320, "symmetry": "B2g", "area_percent_of_strongest": 29, "kinetic_energy_and_motion": "O 82%"}, {"frequency_cm-1": 339, "symmetry": "B3g", "area_percent_of_strongest": 1, "kinetic_energy_and_motion": "Al 60%, O 39%"}, {"frequency_cm-1": 358, "symmetry": "B2g", "area_percent_of_strongest": 6, "kinetic_energy_and_motion": "Al 57%, O 38%"}, {"frequency_cm-1": 359, "symmetry": "Ag", "area_percent_of_strongest": 4, "kinetic_energy_and_motion": "Ge 64%, O 29%"}, {"frequency_cm-1": 382, "symmetry": "Ag", "area_percent_of_strongest": 10, "kinetic_energy_and_motion": "O 93%"}, {"frequency_cm-1": 393, "symmetry": "B3g", "area_percent_of_strongest": 2, "kinetic_energy_and_motion": "Al 70%, O 28%"}, {"frequency_cm-1": 394, "symmetry": "B2g", "area_percent_of_strongest": 6, "kinetic_energy_and_motion": "Al 63%, O 32%"}, {"frequency_cm-1": 422, "symmetry": "B3g", "area_percent_of_strongest": 1, "kinetic_energy_and_motion": "O 95%"}, {"frequency_cm-1": 424, "symmetry": "B2g", "area_percent_of_strongest": 2, "kinetic_energy_and_motion": "O 97%"}, {"frequency_cm-1": 433, "symmetry": "B1g", "area_percent_of_strongest": 22, "kinetic_energy_and_motion": "O 88%"}, {"frequency_cm-1": 453, "symmetry": "B3g", "area_percent_of_strongest": "<1", "kinetic_energy_and_motion": "O 66%, Al 29%"}, {"frequency_cm-1": 459, "symmetry": "Ag", "area_percent_of_strongest": 3, "kinetic_energy_and_motion": "O 97%"}, {"frequency_cm-1": 460, "symmetry": "B2g", "area_percent_of_strongest": 10, "kinetic_energy_and_motion": "O 66%, Al 29%"}, {"frequency_cm-1": 488, "symmetry": "Ag", "area_percent_of_strongest": 5, "kinetic_energy_and_motion": "O 89%"}, {"frequency_cm-1": 499, "symmetry": "B1g", "area_percent_of_strongest": 3, "kinetic_energy_and_motion": "O 84%"}, {"frequency_cm-1": 507, "symmetry": "B2g", "area_percent_of_strongest": "<1", "kinetic_energy_and_motion": "O 87%; stretches Ge–O"}, {"frequency_cm-1": 518, "symmetry": "B3g", "area_percent_of_strongest": 1, "kinetic_energy_and_motion": "O 91%; stretches Ge–O"}, {"frequency_cm-1": 545, "symmetry": "Ag", "area_percent_of_strongest": 23, "kinetic_energy_and_motion": "Al 50%, O 48%"}, {"frequency_cm-1": 555, "symmetry": "B1g", "area_percent_of_strongest": 4, "kinetic_energy_and_motion": "O 88%"}, {"frequency_cm-1": 586, "symmetry": "B2g", "area_percent_of_strongest": 1, "kinetic_energy_and_motion": "O 90%"}, {"frequency_cm-1": 595, "symmetry": "B1g", "area_percent_of_strongest": "<1", "kinetic_energy_and_motion": "O 55%, Al 41%"}, {"frequency_cm-1": 607, "symmetry": "B3g", "area_percent_of_strongest": "<1", "kinetic_energy_and_motion": "O 92%"}, {"frequency_cm-1": 628, "symmetry": "B1g", "area_percent_of_strongest": "<1", "kinetic_energy_and_motion": "O 66%, Al 33%"}, {"frequency_cm-1": 632, "symmetry": "Ag", "area_percent_of_strongest": 4, "kinetic_energy_and_motion": "O 71%, Al 29%"}, {"frequency_cm-1": 688, "symmetry": "B3g", "area_percent_of_strongest": 1, "kinetic_energy_and_motion": "O 95%; stretches Ge–O"}, {"frequency_cm-1": 692, "symmetry": "B1g", "area_percent_of_strongest": "<1", "kinetic_energy_and_motion": "O 96%; stretches Ge–O"}, {"frequency_cm-1": 694, "symmetry": "B2g", "area_percent_of_strongest": "<1", "kinetic_energy_and_motion": "O 96%; stretches Ge–O"}, {"frequency_cm-1": 699, "symmetry": "Ag", "area_percent_of_strongest": 18, "kinetic_energy_and_motion": "O 94%; stretches Ge–O"}, {"frequency_cm-1": 732, "symmetry": "Ag", "area_percent_of_strongest": 100, "kinetic_energy_and_motion": "O 88%; stretches Ge–O"}, {"frequency_cm-1": 756, "symmetry": "B1g", "area_percent_of_strongest": 1, "kinetic_energy_and_motion": "O 92%; stretches Ge–O"}, {"frequency_cm-1": 868, "symmetry": "Ag", "area_percent_of_strongest": 57, "kinetic_energy_and_motion": "O 94%; stretches Ge–O"}, {"frequency_cm-1": 885, "symmetry": "B1g", "area_percent_of_strongest": 3, "kinetic_energy_and_motion": "O 92%; stretches Ge–O"}], "optical_modes_by_where_symmetry_allows_them": {"Raman": "13Ag + 13B1g + 11B2g + 11B3g", "infrared": "8B1u + 14B2u + 14B3u", "neither Raman nor infrared": "9Au"}, "mean_electronic_permittivity": 3.65}, "structure": {"cell": {"a": 7.242, "b": 8.335, "c": 5.611}, "sites": [["Y", "4g", 0.1427, 0.3261, 0], ["Al", "4e", 0, 0, 0.2497], ["Ge", "4h", 0.1194, 0.6441, 0.5], ["O", "4f", 0, 0.5, 0.2861], ["O", "4g", 0.1614, 0.0534, 0], ["O", "4h", 0.1542, 0.0693, 0.5], ["O", "8i", 0.1058, 0.7875, 0.2545]], "relaxed_in": "r²SCAN", "starting_structure": "a calculated one from the Materials Project"}, "ground_state": {"method": "r²SCAN", "program": "dft", "energy_above_hull_meV_per_atom": 0, "magnetic_order": "none"}, "notes_on_the_results": {"notes": ["In the vibration at 732 cm⁻¹, with the largest move of an atom taken as 0.1 Å, the first-order changes of length include −0.04 to +0.11 Å for Ge–O (1.75 to 1.91 Å long, and changing most at 1.83), −0.06 to 0.00 Å for Al–O (1.88 to 1.93 Å long, and changing most at 1.93) and −0.06 to +0.02 Å for Y–O (2.28 to 2.48 Å long, and changing most at 2.34).", "For the three strongest lines, the sites with at least 15% of the kinetic energy are: O4 (76%) in the Ag line at 732 cm⁻¹; O3 (88%) in the Ag line at 868 cm⁻¹; O1 (43%) and O4 (37%) in the B2g line at 320 cm⁻¹. An element's sites are numbered in the structure's order.", "A separate calculation of its harmonic spectrum, by frozen waves, found no imaginary mode at its own wavevectors."]}, "run_times": {"this_property": ["r²SCAN DFPT Γ-point phonons, permittivity and Born charges with their ground state (32 atoms, 24 k-points, further k-points of its own for the field's response): 76 s on 16 vCPUs (AMD EPYC).", "r²SCAN DFPT Raman tensors and χ⁽²⁾ with their ground state (32 atoms, 18 k-points, 36-point k-mesh for the density and further k-points of its own for the field's response): 1.8 min on 16 vCPUs (AMD EPYC).", "Together these used 48 vCPU-minutes."]}}